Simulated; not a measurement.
{"formula": "BN", "space_group": "P6_3/mmc", "property": "large polarons", "method": {"name": "r²SCAN+rVV10, by Fröhlich's model and Feynman's solution of it, from the band masses, the Born charges and the vibrations at Γ, with the response to a field in r²SCAN", "program": "dft", "known_error": "In our tests on six simple semiconductors and halides, the electrons' coupling lay within 20% of the value that follows from measurements in five (listed by Devreese, arXiv:cond-mat/0004497) and was half of it in CuCl (whose measured phonon we took from memory), and holes, edges of d or f bands and compounds of Pb, Bi or Po weren't tested."}, "notes": ["Masses are in electron masses, at the polar phonons' energy from each band edge, and α is the Fröhlich coupling. The model leaves out short-range forces, which can trap a carrier whatever its α.", "Here k is in the reciprocal vectors of the cell that is given.", "The remaining notes are on the crystal's structure and ground state.", "The gap in r²SCAN+rVV10 is typically 20 to 30% too narrow, by our tests."], "structure": {"cell": {"a": 2.501, "c": 6.525}, "sites": [["B", "2c", "1/3", "2/3", 0.25], ["N", "2d", "1/3", "2/3", 0.75]], "relaxed_in": "r²SCAN+rVV10", "starting_structure": "a measured one from the Crystallography Open Database"}, "values": {"electron_frohlich_coupling": 0.564, "electron_polaron_binding_meV": 98, "electron_polaron_mass_m_e": 0.74, "hole_frohlich_coupling": 0.857, "hole_polaron_binding_meV": 151, "hole_polaron_mass_m_e": 2.3, "mean_longitudinal_polar_phonon_meV": 177}, "ground_state": {"method": "r²SCAN+rVV10", "program": "dft", "energy_above_hull_meV_per_atom": 0, "magnetic_order": "none"}, "notes_on_the_results": {"notes": ["ε∞ is 3.88 and ε₀ is 5.25, and 1/ε∞ − 1/ε₀, as a mean over directions, is 0.0661. The longitudinal polar modes that screen most lie between 100 and 201 meV.", "Electrons, at M: the conductivity mass is 0.65, and α uses ⟨√m⟩² = 0.90. Summed over the polar modes, α is 0.56, and with a mean phonon of 172 meV the length √(ħ/2mω) is 5.0 Å. That is only a few atomic spacings, so the model's values are rough. The polaron is bound by 97.7 meV, and its mass is 0.74. With the band's anisotropy, the coupling is taken to add to the polaron's mass as α = 0.79 would in a round band. By direction and band, the masses run from about 0.26 to 2.3 or more, so one mass stands for them only roughly.", "Holes, at a point near k = (0.3, 0.3, 0): the conductivity mass is 1.9, and α uses ⟨√m⟩² = 2.1. Summed over the polar modes, α is 0.86, and with a mean phonon of 175 meV the length √(ħ/2mω) is 3.2 Å. That is only a few atomic spacings, so the model's values are rough. The polaron is bound by 151 meV, and its mass is 2.3. By direction and band, the masses run from about 1.1 to 3.4 or more, so one mass stands for them only roughly."]}, "run_times": {"this_property": ["r²SCAN+rVV10 finite-difference Γ-point phonons with their ground state (4 atoms, 324 k-points): 27 s on 4 vCPUs (AMD EPYC).", "r²SCAN DFPT permittivity and Born charges with their ground state (4 atoms, 324 k-points, 400-point k-mesh for the field's response in a reduced basis): 14 s on 4 vCPUs (AMD EPYC).", "r²SCAN+rVV10 single point with band energies, 4 runs (4 atoms, 324 k-points): from 2 s (bands at 1 k-point) to 4 s (bands at 99 k-points) on 4 vCPUs, summing to 11 s.", "Together these used 3.5 vCPU-minutes."]}}